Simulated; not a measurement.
{"formula": "Fe3IrPd12", "space_group": "P4/mmm", "property": "orbital make-up of the electronic states", "method": {"name": "r²SCAN, with Löwdin's projections of the states", "program": "our DFT code", "known_error": "In our tests on 61 crystals, our DFT code and VASP agreed within 0.05 eV on a centre and 1 point on a share nine times in ten, but another choice of orbitals often changes a share by 10 to 60% of itself, and typically moves a centre by 0.1 eV, or by 0.3 for an early metal's d and 0.7 for a metal's p."}, "notes": ["Our DFT code projects the states on free atoms' orbitals, made orthogonal by Löwdin's method, and our own script averages over energy, so counts and shares are approximate.", "A shell's centre is the mean energy of the middle 80% of its filled states, over all its element's atoms, and its marks are the means around their 10% and 90% points. Its count includes its share of the bonds, so a formally empty shell has one too.", "Energies are from the Fermi level, and states are counted down to −12 eV. A shell may have gaps between its marks, so its centre is a mean and needn't be a level. Weight in a distant band can pull a mark far out, and the centre too.", "Densities of states are of both spins, and are converged to about 5%, except beside narrow peaks and in dips. Those at the Fermi level are averaged over about 0.1 eV, so beside a steep edge they take in its tail.", "The rest of the states lies in shells that aren't named, such as most elements' outer s, or in no orbital, as between the atoms. Most metals' empty p shells aren't projected on, so their neighbours' counts and shares take in part of that weight.", "These states are calculated without spin–orbit coupling, which would split Ir 5d.", "The remaining notes are on the crystal's structure and ground state.", "r²SCAN puts the magnetic metals Cr, Fe and Co too low in energy beside many of their compounds, so one that has been made can seem unstable, most of all where that element is among its competing phases.", "The magnetic orders were compared without spin–orbit coupling, which is strong on Ir, and can change which is lowest.", "r²SCAN can give a metal moments that are too large, or that the real one lacks, and can choose the wrong order."], "structure": {"cell": {"a": 3.865, "c": 15.543}, "sites": [["Fe", "1a", 0, 0, 0], ["Fe", "2g", 0, 0, 0.2476], ["Pd", "1c", 0.5, 0.5, 0], ["Pd", "1d", 0.5, 0.5, 0.5], ["Pd", "2h", 0.5, 0.5, 0.2485], ["Pd", "4i", 0, 0.5, 0.1242], ["Pd", "4i", 0, 0.5, 0.3721], ["Ir", "1b", 0, 0, 0.5]], "relaxed_in": "r²SCAN", "starting_structure": "a guess, made by putting other elements into a known structure and scaling its cell"}, "values": {"filled_shells": {"Fe 3d": {"electrons_per_atom": 6.3, "centre_eV": -4.14, "lower_mark_eV": -5.6, "upper_mark_eV": -1.4}, "Pd 4d": {"electrons_per_atom": 9.3, "centre_eV": -3.01, "lower_mark_eV": -5.2, "upper_mark_eV": -1.0}, "Ir 5d": {"electrons_per_atom": 7.9, "centre_eV": -2.65, "lower_mark_eV": -5.2, "upper_mark_eV": -0.4}}, "states_at_the_fermi_level_per_eV_per_atom": 0.69, "mean_states_per_eV_per_atom_in_ranges_from_the_fermi_level": {"−1.5 to 0 eV": 1.12, "−0.3 to 0 eV": 0.8, "0 to 0.3 eV": 0.82, "0 to 1.5 eV": 0.83}, "shares_at_the_fermi_level_percent": {"Pd 4d": 52, "Fe 3d": 18, "Ir 5d": 17, "the rest": 13}, "states_at_the_fermi_level_per_eV_per_atom_of_its_element": {"Fe 3d": 0.64, "Pd 4d": 0.48, "Ir 5d": 1.83}}, "ground_state": {"method": "r²SCAN", "program": "our DFT code", "energy_above_hull_meV_per_atom": 70, "magnetic_order": "ferromagnetic"}, "notes_on_the_results": {"notes": ["Within 1.5 eV of the Fermi level the density of states, per eV and atom and averaged over about 0.1 eV, is highest (1.68) at the lower end of that range. Within 1.5 eV of the Fermi level it is lowest (0.27) at the upper end of that range."]}, "run_times": {"this_property": ["Our DFT code, r²SCAN single point with density of states (16 atoms, 243 k-points, 1,445-point k-mesh for the density of states, spin-polarised): 1.8 min on 16 vCPUs (Intel Xeon)."]}}